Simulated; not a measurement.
{"formula": "Zr2PtZn", "space_group": "P4/mmm", "property": "orbital make-up of the electronic states", "method": {"name": "r²SCAN, with Löwdin's projections of the states", "program": "our DFT code", "known_error": "In our tests on 61 crystals, our DFT code and VASP agreed within 0.05 eV on a centre and 1 point on a share nine times in ten, but another choice of orbitals often changes a share by 10 to 60% of itself, and typically moves a centre by 0.1 eV, or by 0.3 for an early metal's d and 0.7 for a metal's p."}, "notes": ["Our DFT code projects the states on free atoms' orbitals, made orthogonal by Löwdin's method, and our own script averages over energy, so counts and shares are approximate.", "A shell's centre is the mean energy of the middle 80% of its filled states, over all its element's atoms, and its marks are the means around their 10% and 90% points. Its count includes its share of the bonds, so a formally empty shell has one too.", "In our tests against measurement (in arXiv:1505.05245 and arXiv:2007.11150), r²SCAN put the d states of Zn and Cd 1.6 to 3.2 eV too high.", "Energies are from the Fermi level, and states are counted down to −12 eV, or −17 for Zr 4d and Zn 3d. A shell may have gaps between its marks, so its centre is a mean and needn't be a level. Weight in a distant band can pull a mark far out, and the centre too.", "Densities of states are of both spins, and are converged to about 5%, except beside narrow peaks and in dips. Those at the Fermi level are averaged over about 0.1 eV, so beside a steep edge they take in its tail.", "The rest of the states lies in shells that aren't named, such as most elements' outer s, or in no orbital, as between the atoms. Most metals' empty p shells aren't projected on, so their neighbours' counts and shares take in part of that weight.", "These states are calculated without spin–orbit coupling, which would split Pt 5d."], "structure": {"cell": {"a": 3.409, "c": 6.352}, "sites": [["Zr", "2g", 0, 0, 0.2492], ["Pt", "1c", 0.5, 0.5, 0], ["Zn", "1d", 0.5, 0.5, 0.5]], "relaxed_in": "r²SCAN", "starting_structure": "a calculated one from the Alexandria database"}, "values": {"filled_shells": {"Zr 4d": {"electrons_per_atom": 3.2, "centre_eV": -2.43, "lower_mark_eV": -5.4, "upper_mark_eV": -0.4}, "Pt 5d": {"electrons_per_atom": 8.9, "centre_eV": -4.11, "lower_mark_eV": -5.2, "upper_mark_eV": -2.3}, "Zn 3d": {"electrons_per_atom": 9.9, "centre_eV": -7.52, "lower_mark_eV": -7.6, "upper_mark_eV": -7.4}}, "states_at_the_fermi_level_per_eV_per_atom": 0.73, "mean_states_per_eV_per_atom_in_ranges_from_the_fermi_level": {"−1.5 to 0 eV": 0.65, "−0.3 to 0 eV": 0.63, "0 to 0.3 eV": 0.84, "0 to 1.5 eV": 0.96}, "shares_at_the_fermi_level_percent": {"Zr 4d": 71, "Pt 5d": 13, "the rest": 16}, "states_at_the_fermi_level_per_eV_per_atom_of_its_element": {"Zr 4d": 1.03, "Pt 5d": 0.38, "Zn 3d": 0.012}}, "ground_state": {"method": "r²SCAN", "program": "our DFT code", "energy_above_hull_meV_per_atom": 111, "magnetic_order": "none"}, "notes_on_the_results": {"notes": ["Within 1.5 eV of the Fermi level the density of states, per eV and atom and averaged over about 0.1 eV, is highest (1.27) at +0.50 eV. Within 1.5 eV of the Fermi level it is lowest (0.53) at −0.35 eV."]}, "run_times": {"this_property": ["Our DFT code, r²SCAN single point with density of states (4 atoms, 600 k-points, 3,971-point k-mesh for the density of states): 21 s on 4 vCPUs (Intel Xeon)."]}}